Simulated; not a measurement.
{"formula": "Cs2CuVSe4", "space_group": "Fddd", "property": "refractive index and optical absorption", "method": {"name": "r²SCAN+rVV10 by independent particles, moved to HSE06's gap, without excitons, local fields, phonons or spin–orbit coupling", "program": "dft", "known_error": "In our tests on 54 crystals with direct gaps over 1.2 eV, it missed the refractive index measured below the gap by 3% on average, while Abbe numbers were about a quarter too high, and absorption near the edge was often only half the measured."}, "notes": ["The onsets share the error of HSE06's gap. In our tests on nine compounds of Cu with an early transition metal, HSE06 was usually too wide, by 0.3 eV on average, and in two such oxides of Ag it was within 0.25.", "Coordinates of k are in the reciprocal axes of the conventional cell.", "The remaining notes are on the crystal's structure and ground state.", "r²SCAN+rVV10 puts Cu's and Ag's filled d levels too high, so such a compound's gap is typically 0.6 to 1.1 eV too narrow, and can close."], "values": {"refractive_index_at_long_wavelengths": 2.33, "electronic_permittivity": 5.44, "refractive_index_at_589_nm": 2.68, "refractive_index_at_589_nm_by_polarisation": {"along a": 2.93, "along b": 2.58, "along c": 2.51}, "birefringence_at_long_wavelengths": 0.258, "birefringence_at_589_nm": 0.418, "abbe_number": null, "onset_of_direct_absorption_at_1_per_μm_eV": 2.35, "onset_above_band_gap_eV": 0.38, "onset_of_direct_absorption_at_10_per_μm_eV": 2.5, "direct_absorption_at_589_nm_per_μm": 0, "efficiency_of_an_ideal_solar_cell_0.5_μm_thick_by_direct_absorption_percent": 12.6}, "structure": {"origin_choice": 2, "cell": {"a": 5.646, "b": 14.346, "c": 24.872}, "sites": [["Cs", "16g", 0.125, 0.125, 0.4455], ["Cu", "8a", 0.125, 0.125, 0.125], ["V", "8b", 0.125, 0.125, 0.625], ["Se", "32h", 0.1097, 0.2828, 0.9284]], "relaxed_in": "r²SCAN+rVV10", "starting_structure": "a calculated one, made by putting other elements into a structure from the Materials Project or the Crystallography Open Database and relaxing it with the learned potential PET-OMat"}, "ground_state": {"method": "r²SCAN+rVV10", "program": "dft", "energy_above_hull_meV_per_atom": 0, "magnetic_order": "none"}, "notes_on_the_results": {"notes": ["Every transition is moved up by 0.83 eV, which makes the least direct gap 2.32 eV, as in HSE06. The band gap in HSE06 is 1.97 eV, and without phonons nothing is absorbed between the two.", "The transition across r²SCAN+rVV10's least direct gap, at a point near k = (0.6, 0, 0), is weak: its Kane energy 2|p|²/m is 0.02 eV, as a mean over polarisations (0.00 along a, 0.05 along b and 0.00 along c). The first transition at that point whose mean Kane energy is 1 eV or more lies 2.87 eV higher.", "The polarisations' onsets lie close together: their spread, from where one reaches 1 per μm to where all do, is 0.04 eV.", "Up to 9 eV, the mean ε₂, smoothed by 0.1 eV, has 5 peaks, of which the lowest in energy and the most prominent are 4.8 at 2.8 eV, 5.7 at 3.5 eV, 5.3 at 5.4 eV and 4.5 at 6.5 eV.", "The mean index rises by 0.6474 from 656 to 486 nm, for an Abbe number of 2.6, which doesn't count, since the crystal absorbs at or near those wavelengths.", "Sunlight (AM1.5G) offers 15.3 mA/cm² above the band gap of 1.97 eV, of which a film 500 nm thick on a mirror, with no reflection at its front, absorbs 8.3 by direct transitions. With only the radiative loss of a perfect absorber with that gap, a film's efficiency would be 12.6%. With so indirect a gap a real film also absorbs with a phonon's help, as silicon does, and could be far more efficient."]}, "run_times": {"this_property": ["HSE06 single point with band energies (16 atoms, 40 k-points, bands at 1 k-point): 28 s on 32 vCPUs (AMD EPYC).", "r²SCAN+rVV10 single point with independent-particle optics (16 atoms, 40 k-points, 212 bands, k·p interpolation between the k-points): 3.0 min on 4 vCPUs (Intel Xeon).", "r²SCAN+rVV10 single point with independent-particle optics (16 atoms, 40 k-points, 1 k-point for the optics, 36 empty bands): 2.2 min on 4 vCPUs (Intel Xeon).", "Together these used 36 vCPU-minutes."]}}